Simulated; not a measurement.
{"material": "amorphous SiO₂/largely crystalline HfO₂ with an oxide layer of 75% Ho and 25% Ce", "family": "dipole layers between amorphous silica and largely crystalline hafnia", "design": {"dopant": "Ho", "codopant": "Ce", "share": 25}, "added_cations_1e14_per_cm2": {"Ce": 1.81, "Ho": 5.44}, "method": "Learned potentials made this structure. NEP89 quenched the two films, and PET-MAD relaxed them, and then, with every mass set to 25 u, melted the middle of the stack at 5000 K, held it at 3200 K for 4.5 ps, cooled it to 1400 K in 9 ps and then to 100 K, and relaxed it. r²SCAN in our DFT code at 500 eV (PAW, Γ point, dipole correction) then relaxed it for up to 12 steps, towards 0.12 eV/Å. Atoms tagged 0 stayed where the potentials put them, and those tagged 2 moved as one body. The undoped stacks' and crystalline oxides' values were calculated beforehand in our DFT code, with the same PAW files. A threshold shift is the vacuum step of a blank, which is the same stack with a layer of HfO₂, less this stack's. The learned potential is poor for open 4f shells, so it melted Y in place of Ho, and only the DFT relaxation tells the two apart. There Ho is trivalent, with its 4f electrons held in the core, so their levels are left out of the gap.", "check_against_measurements": "This method missed its check: for six elements, differences between mean shifts were 0.32 V off, where 0.25 was allowed and predicting no change gives 0.44. That supports a large change's direction, and not its size. The other quantities are unchecked. No measured shift was compared for Ce. No measured shift was compared for Ho.", "limits": "There is no silicon channel, gate metal or fixed charge, and the layer was put at the interface by hand. The potentials have no explicit long-range electrostatics. PET-MAD's energies favour large dipoles more than r²SCAN's do, so it probably exaggerates differences between layers. The slab's free faces can set its gap. The melt's height is fixed by an assumed volume for each oxide, which the added thickness mostly repeats.", "note": "This is one small glass. Its step scatters from glass to glass by 0.6 to 1.2 V, depending on the layer, so only the mean of many is a prediction. A state's shares are as our DFT code divides it among the atoms, and another division would give other shares.", "caution": "Some of these results are doubtful; see the notes after them.", "zero_of_the_shifts": "The blank only adds HfO₂ to HfO₂, which should shift nothing, yet its vacuum step lies 0.26 ± 0.05 V from that of the stack with no layer, for an unknown cause. So the zero of these shifts is unsure by about that much, and those from the blank were mostly more negative than the measured ones.", "threshold_shift_of_all_cells_V": {"mean": -0.411, "standard_error": 0.067, "cells": 126, "mean_from_the_stack_with_no_layer": -0.133}, "r2SCAN": {"vacuum_step_hafnia_less_silica_eV": -1.834, "slab_gap_eV": 1.073, "highest_filled_state_shares": {"Si": 0.03, "O": 0.94, "Hf": 0.0, "Ce": 0.01, "Ho": 0.02}, "lowest_empty_state_shares": {"Si": 0.0, "O": 0.04, "Hf": 0.0, "Ce": 0.96, "Ho": 0.0}, "threshold_shift_V": -0.079, "largest_force_left_eV_per_angstrom": 0.11, "dopants": {"Ce": {"effective_coordination_number": 5.18, "oxygen_bond_angstrom": 2.25, "share_of_its_oxygens_on_Si": 0.62, "share_of_its_oxygens_on_Hf": 0.46}, "Ho": {"effective_coordination_number": 5.3, "oxygen_bond_angstrom": 2.26, "share_of_its_oxygens_on_Si": 0.6, "share_of_its_oxygens_on_Hf": 0.5}}, "Si_O_Si_bridges": 38, "oxygens_on_one_Si": 20, "O_O_bonds": 0}, "structure_from_the_learned_potentials": {"cell_angstrom": [10.5, 10.5, 29.0], "elements": "Si Si O O O O Si Si O Si Si Si O O Si O O O O O Si Si Si O Si Si O O Si Si O Si O O O O O Si Si O O O O O O O O O O O Si O Si O O O Si O O O Si O O O O O O O O Si Si O O O O O O O O Hf Hf O Hf Hf O O Hf O O Hf Hf O O O Hf O O O O O O O Hf O O Hf Hf Hf Hf O O Hf Hf O O O Hf Hf O O O O O O Hf O O Hf Hf O O O O Hf O O Hf O O O Hf O Hf O O Ce O Ho O O Ho Ho Ce O O Ho Ho O Ho O O O O O O", "tags": "010100010111011111010101011000001110111100011011101101011010000110011010122222112222222112211212121211111112222112212221112122121212211111221111111111111111111111111", "positions_angstrom": [[0.085, 1.847, 6.112], [1.118, 8.305, 9.212], [5.733, 1.923, 8.775], [2.494, 2.575, 12.78], [9.48, 2.924, 5.481], [9.494, 8.159, 6.052], [8.336, 3.964, 6.108], [1.662, 9.303, 11.981], [6.788, 7.422, 5.822], [3.984, 3.042, 13.184], [6.768, 1.863, 10.032], [3.151, 9.399, 14.486], [6.843, 3.628, 5.533], [5.439, 5.812, 10.454], [5.812, 7.415, 10.585], [4.354, 4.276, 12.158], [7.433, 7.656, 10.454], [0.716, 0.077, 12.326], [8.656, 5.58, 6.004], [1.237, 7.852, 12.472], [0.212, 9.227, 6.403], [10.231, 4.677, 10.722], [4.4, 2.756, 8.38], [9.941, 3.943, 12.195], [8.275, 7.118, 6.484], [8.702, 7.07, 9.621], [1.837, 9.212, 10.356], [4.267, 8.167, 5.041], [3.259, 9.254, 5.791], [3.869, 7.798, 8.159], [1.657, 8.867, 5.68], [5.261, 3.991, 5.794], [7.3, 0.107, 14.324], [8.962, 5.578, 10.21], [2.39, 0.279, 14.97], [4.216, 2.88, 5.169], [3.12, 9.582, 12.804], [8.755, 10.1, 14.898], [8.93, 4.405, 13.431], [3.976, 3.566, 9.731], [1.594, 2.156, 5.563], [10.28, 0.24, 5.916], [2.362, 7.375, 8.587], [4.905, 8.055, 9.378], [5.374, 8.079, 11.966], [8.092, 7.309, 8.104], [8.292, 1.782, 9.424], [4.74, 9.476, 14.845], [6.46, 3.358, 10.682], [3.715, 9.208, 7.362], [5.13, 4.255, 10.703], [10.217, 7.676, 9.78], [5.203, 6.975, 5.72], [7.518, 3.727, 13.182], [8.313, 3.641, 7.689], [9.222, 8.754, 14.058], [8.771, 7.254, 14.516], [0.012, 2.103, 7.714], [1.158, 5.369, 10.89], [4.516, 6.73, 7.16], [3.172, 1.799, 5.84], [5.078, 5.465, 5.094], [3.427, 1.845, 7.451], [3.806, 3.954, 14.566], [10.252, 3.484, 9.661], [3.462, 0.288, 5.284], [4.916, 3.97, 7.407], [5.308, 6.434, 17.197], [6.472, 0.696, 11.077], [9.313, 2.744, 8.582], [2.311, 4.278, 15.193], [0.502, 9.185, 8.022], [8.984, 4.362, 17.783], [4.223, 4.288, 22.146], [1.747, 2.532, 23.904], [4.556, 6.037, 23.958], [9.805, 2.53, 23.959], [1.747, 6.035, 23.905], [1.438, 1.297, 17.916], [9.612, 4.416, 19.673], [3.113, 9.534, 22.431], [6.996, 9.536, 23.903], [5.701, 7.783, 23.533], [0.449, 4.279, 23.534], [4.223, 0.785, 22.147], [1.695, 7.785, 21.945], [0.448, 7.781, 23.532], [7.887, 2.136, 16.587], [3.957, 10.339, 17.625], [0.451, 0.78, 23.534], [8.364, 9.533, 22.431], [0.344, 9.666, 19.861], [5.714, 5.967, 20.122], [9.475, 0.782, 22.146], [2.932, 1.208, 16.634], [6.946, 7.781, 21.945], [2.765, 2.417, 20.292], [1.747, 9.532, 23.904], [3.065, 9.722, 20.293], [6.997, 6.036, 23.905], [0.877, 4.054, 18.24], [2.528, 7.523, 18.21], [5.904, 3.911, 20.064], [9.31, 1.016, 18.549], [5.037, 1.87, 13.424], [1.263, 7.773, 19.766], [2.087, 4.276, 19.756], [3.112, 6.036, 22.431], [5.698, 0.783, 23.533], [4.555, 9.533, 23.958], [6.993, 2.532, 23.903], [4.248, 6.725, 18.892], [9.181, 9.431, 18.461], [9.806, 6.031, 23.956], [1.696, 4.284, 21.948], [7.264, 7.386, 15.167], [8.362, 2.53, 22.432], [8.363, 6.031, 22.431], [4.553, 2.537, 23.959], [8.206, 9.208, 20.229], [4.501, 2.395, 16.598], [9.633, 6.653, 15.765], [9.473, 4.279, 22.147], [3.983, 4.495, 18.823], [3.113, 2.536, 22.431], [6.945, 0.783, 21.947], [0.146, 2.785, 20.318], [5.698, 4.285, 23.534], [7.381, 1.796, 18.436], [6.943, 4.285, 21.948], [8.327, 5.961, 20.306], [1.696, 0.786, 21.946], [9.474, 7.782, 22.144], [7.082, 7.534, 19.903], [5.494, 1.906, 19.635], [2.912, 6.172, 20.371], [4.736, 10.473, 19.392], [2.776, 5.138, 16.485], [4.224, 7.785, 22.144], [9.805, 9.531, 23.958], [1.065, 1.083, 19.915], [7.703, 7.743, 18.002], [4.753, 4.342, 16.826], [5.303, 8.444, 19.308], [0.008, 7.937, 18.109], [7.656, 5.719, 16.808], [1.635, 2.831, 15.563], [5.627, 10.114, 12.718], [7.913, 3.028, 20.106], [0.48, 5.879, 20.021], [2.325, 6.094, 12.426], [10.127, 2.633, 16.791], [0.62, 1.855, 13.424], [6.61, 10.458, 18.226], [9.575, 3.629, 14.733], [6.263, 8.963, 16.504], [1.249, 6.948, 16.418], [6.367, 4.465, 15.627], [6.864, 2.459, 14.698], [6.41, 3.958, 18.161], [8.865, 6.057, 13.403], [9.853, 0.807, 14.887], [1.49, 5.259, 14.246], [8.521, 9.65, 16.443], [2.411, 8.112, 15.064]]}, "structure_after_r2SCAN": {"cell_angstrom": [10.5, 10.5, 29.0], "elements": "Si Si O O O O Si Si O Si Si Si O O Si O O O O O Si Si Si O Si Si O O Si Si O Si O O O O O Si Si O O O O O O O O O O O Si O Si O O O Si O O O Si O O O O O O O O Si Si O O O O O O O O Hf Hf O Hf Hf O O Hf O O Hf Hf O O O Hf O O O O O O O Hf O O Hf Hf Hf Hf O O Hf Hf O O O Hf Hf O O O O O O Hf O O Hf Hf O O O O Hf O O Hf O O O Hf O Hf O O Ce O Ho O O Ho Ho Ce O O Ho Ho O Ho O O O O O O", "tags": "010100010111011111010101011000001110111100011011101101011010000110011010122222112222222112211212121211111112222112212221112122121212211111221111111111111111111111111", "positions_angstrom": [[0.085, 1.847, 6.112], [1.086, 8.267, 9.19], [5.733, 1.923, 8.775], [2.056, 2.58, 12.75], [9.48, 2.924, 5.481], [9.494, 8.159, 6.052], [8.336, 3.964, 6.108], [1.384, 9.332, 11.961], [6.788, 7.422, 5.822], [3.561, 3.04, 13.123], [6.728, 1.915, 10.061], [2.9, 9.217, 14.442], [6.843, 3.628, 5.533], [5.357, 5.829, 10.586], [5.766, 7.424, 10.625], [4.139, 4.196, 12.14], [7.387, 7.651, 10.46], [0.465, 0.145, 12.262], [8.656, 5.58, 6.004], [0.777, 7.961, 12.488], [0.212, 9.227, 6.403], [10.075, 4.655, 10.788], [4.4, 2.756, 8.38], [9.549, 3.856, 12.174], [8.275, 7.118, 6.484], [8.65, 7.057, 9.623], [1.72, 9.19, 10.376], [4.267, 8.167, 5.041], [3.259, 9.254, 5.791], [3.869, 7.798, 8.159], [1.657, 8.867, 5.68], [5.261, 3.991, 5.794], [7.0, 0.204, 14.167], [8.847, 5.563, 10.224], [2.003, -0.054, 15.046], [4.216, 2.88, 5.169], [2.852, 9.498, 12.786], [8.341, 10.088, 14.878], [8.538, 4.341, 13.409], [3.932, 3.568, 9.708], [1.594, 2.156, 5.563], [10.28, 0.24, 5.916], [2.362, 7.375, 8.587], [4.878, 8.04, 9.395], [5.337, 8.17, 11.971], [8.092, 7.309, 8.104], [8.278, 1.835, 9.489], [4.465, 9.382, 14.834], [6.38, 3.407, 10.69], [3.715, 9.208, 7.362], [5.018, 4.265, 10.747], [10.198, 7.595, 9.732], [5.203, 6.975, 5.72], [7.124, 3.661, 13.216], [8.313, 3.641, 7.689], [8.79, 8.704, 14.079], [8.345, 7.197, 14.515], [0.012, 2.103, 7.714], [0.938, 5.35, 11.221], [4.516, 6.73, 7.16], [3.172, 1.799, 5.84], [5.078, 5.465, 5.094], [3.427, 1.845, 7.451], [3.31, 4.008, 14.473], [10.244, 3.519, 9.67], [3.462, 0.288, 5.284], [4.916, 3.97, 7.407], [4.855, 6.362, 17.178], [6.38, 0.772, 11.128], [9.313, 2.744, 8.582], [1.837, 4.216, 15.196], [0.502, 9.185, 8.022], [8.5, 4.212, 17.743], [3.61, 4.206, 22.075], [1.133, 2.45, 23.833], [3.942, 5.955, 23.887], [9.192, 2.448, 23.888], [1.133, 5.953, 23.834], [0.941, 1.161, 17.83], [9.04, 4.332, 19.645], [2.499, 9.452, 22.36], [6.382, 9.454, 23.832], [5.087, 7.701, 23.462], [-0.164, 4.198, 23.463], [3.61, 0.703, 22.076], [1.082, 7.703, 21.874], [-0.165, 7.699, 23.461], [7.416, 2.057, 16.528], [3.515, 10.297, 17.591], [-0.162, 0.698, 23.463], [7.75, 9.451, 22.36], [-0.206, 9.577, 19.825], [5.153, 5.91, 20.094], [8.862, 0.7, 22.075], [2.455, 1.099, 16.565], [6.332, 7.699, 21.874], [2.204, 2.322, 20.218], [1.133, 9.451, 23.833], [2.526, 9.616, 20.21], [6.384, 5.954, 23.834], [0.44, 3.91, 18.087], [2.034, 7.467, 18.099], [5.329, 3.845, 20.002], [8.834, 0.955, 18.511], [4.561, 1.824, 13.433], [0.741, 7.705, 19.661], [1.528, 4.176, 19.654], [2.499, 5.955, 22.36], [5.085, 0.701, 23.462], [3.941, 9.452, 23.887], [6.38, 2.451, 23.832], [3.716, 6.637, 18.83], [8.665, 9.367, 18.417], [9.193, 5.949, 23.885], [1.082, 4.202, 21.877], [6.841, 7.292, 15.18], [7.749, 2.449, 22.361], [7.75, 5.95, 22.36], [3.939, 2.455, 23.888], [7.653, 9.126, 20.177], [4.007, 2.342, 16.487], [9.215, 6.594, 15.762], [8.86, 4.197, 22.076], [3.492, 4.399, 18.792], [2.499, 2.454, 22.36], [6.332, 0.701, 21.876], [-0.365, 2.744, 20.221], [5.084, 4.203, 23.464], [6.886, 1.742, 18.379], [6.33, 4.203, 21.877], [7.743, 5.858, 20.232], [1.082, 0.704, 21.875], [8.86, 7.7, 22.073], [6.534, 7.461, 19.843], [4.963, 1.841, 19.547], [2.335, 6.105, 20.277], [4.234, 10.406, 19.369], [2.33, 5.058, 16.495], [3.611, 7.704, 22.073], [9.192, 9.449, 23.887], [0.501, 1.0, 19.824], [7.246, 7.656, 17.968], [4.302, 4.267, 16.793], [4.793, 8.366, 19.17], [-0.455, 7.936, 17.978], [7.226, 5.64, 16.763], [1.21, 2.727, 15.483], [5.389, 10.176, 12.66], [7.375, 2.929, 20.082], [-0.08, 5.801, 19.852], [1.95, 6.295, 12.763], [9.674, 2.494, 16.754], [0.146, 1.888, 13.346], [6.145, 10.39, 18.214], [9.218, 3.525, 14.676], [5.776, 8.816, 16.581], [0.85, 6.898, 16.313], [5.919, 4.404, 15.598], [6.36, 2.408, 14.675], [5.929, 3.895, 18.12], [8.46, 5.986, 13.416], [9.531, 0.716, 14.917], [0.954, 5.265, 14.375], [7.969, 9.623, 16.396], [2.255, 7.776, 14.824]]}, "notes_on_the_results": {"known_limit": "Where our DFT code holds a lanthanide's 4f shell in the core, it uses pslibrary's PAW files with an added f projector. That projector was set by agreement with VASP, so a repeat in VASP isn't wholly independent. "}, "run_times": ["melt and quench of 2 cells with the learned potential PET-MAD, 64 runs (165 atoms): 2,097 to 5,542 s each on 4 vCPUs (AMD EPYC, Intel Xeon).", "r²SCAN relaxation in our DFT code, 128 runs (165 atoms): 341 to 6,477 s each on 16 vCPUs (AMD EPYC, Intel Xeon).", "HSE06 single point in our DFT code, 4 runs (165 atoms): 601 to 777 s each on 16 vCPUs (AMD EPYC)."]}